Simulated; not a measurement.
{"formula": "Ti4CrSb2", "space_group": "I4/mcm", "property": "electric field gradients and quadrupole couplings", "method": {"name": "r²SCAN", "program": "dft", "known_error": "In our tests on 74 crystals, none a known magnet or with a U, 83 quadrupole couplings lay typically 10% from the measured ones, but small ones can be far off, and in four salts with nearly degenerate d orbitals Fe's Mössbauer splittings were mostly 1.6 to 3 times too large."}, "notes": ["The gradients are for atoms at rest. Vzz is the tensor's principal value of largest size. A coupling is the size of eQVzz/h, for the isotope's tabulated quadrupole moment Q (Stone, IAEA, INDC(NDS)-0833, 2021).", "Spin–orbit coupling is left out, which can move the gradients at and beside Sb. In our tests it moved some heavy elements' by next to nothing, and Bi's in Bi₂Se₃ by over half.", "The gradients are those of the magnetic state, whose order, uneven filling of the orbitals or slight distortion can give a site a gradient or an asymmetry that the structure's symmetry forbids. Where it makes a site's atoms differ, the largest is given. An NQR line leaves out the hyperfine field of that order, which would split it.", "The remaining notes are on the crystal's structure and ground state.", "r²SCAN puts the magnetic metals Cr, Fe and Co too low in energy beside many of their compounds, so one that has been made can seem unstable, most of all where that element is among its competing phases."], "caution": "Some of these results are doubtful; see the notes after them.", "structure": {"cell": {"a": 10.334, "c": 5.017}, "sites": [["Ti", "16k", 0.0801, 0.1985, 0], ["Cr", "4a", 0, 0, 0.25], ["Sb", "8h", 0.1454, 0.6454, 0]], "relaxed_in": "r²SCAN", "starting_structure": "a guess, made by putting other elements into another crystal's structure, and relaxing or resizing it with learned potentials"}, "values": {"sites": {"Ti": {"Vzz_1e21_V_per_m2": 1.59, "asymmetry": 0.16, "isotope": "49Ti", "quadrupole_coupling_size_MHz": 9.51, "highest_NQR_line_MHz": 2.03}, "Cr": {"Vzz_1e21_V_per_m2": -1.89, "asymmetry": 0.0, "isotope": "53Cr", "quadrupole_coupling_size_MHz": 6.84, "highest_NQR_line_MHz": 3.42}, "Sb": {"Vzz_1e21_V_per_m2": 11.1, "asymmetry": 0.22, "Vzz_axis": "along c", "isotope": "121Sb", "quadrupole_coupling_size_MHz": 146, "highest_NQR_line_MHz": 43.5}}}, "ground_state": {"method": "r²SCAN", "program": "dft", "energy_above_hull_meV_per_atom": 91, "magnetic_order": "ferrimagnetic", "kind_of_order_is_decided_in_this_method": false}, "notes_on_the_results": {"notes": ["By Löwdin's projections, Sb's p orbital along the axis of Vzz holds 1.29 electrons, and the two across it 1.31 each on average. These counts move charge from anions to cations, so they compare only between sites with like neighbours, and to about 0.03 electron. In our tests an imbalance of under 0.2 electron followed the gradient poorly.", "At Ti and Cr, a coarser mesh of k-points may change the gradient by up to a quarter, or by 0.04 × 10²¹ V/m² where it is small.", "The remaining notes are on the crystal's structure and ground state.", "The magnetic order is undecided, since the lowest states are too close to rank with confidence. DFT often gives a metal weak moments that the real one lacks, so this one's may not be real."]}, "run_times": {"this_property": ["r²SCAN single point with electric field gradients, 2 runs (14 atoms, spin-polarised): 2.3 min (320 k-points) and 2.5 min (648 k-points) on 16 vCPUs (Intel Xeon).", "r²SCAN single point (14 atoms, 320 k-points, spin-polarised): 72 s on 16 vCPUs (AMD EPYC).", "Together these used 96 vCPU-minutes."]}}